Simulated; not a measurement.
{"formula": "C7H19Cl2N3OPtS", "space_group": "Cc", "property": "spin–orbit splittings at the band edges", "method": {"name": "r²SCAN with spin–orbit coupling", "program": "dft", "known_error": "In our tests on 11 semiconductors with no atom heavier than tellurium, r²SCAN's split-off energies were typically 5% under the measured ones (in Carrier and Wei, arXiv:cond-mat/0403409), while its gaps are usually too narrow, and its spin splittings have had only one test against measurement (Sakano et al., arXiv:1205.3005)."}, "notes": ["The bands, and so the gap, were made self-consistent with spin–orbit coupling, with no atom moved.", "Coordinates of k are in the reciprocal axes of the conventional cell.", "The remaining notes are on the crystal's structure and ground state.", "In a crystal of molecules, the gap in r²SCAN+rVV10 was typically 35 to 45% narrower than by G₀W₀ in our tests."], "values": {"r²SCAN_gap_without_the_coupling_eV": 3.17, "r²SCAN_gap_with_the_coupling_eV": 3.11, "valence_top_at": "near k = (0.42, 0.08, −0.58)", "conduction_bottom_at": "near k = (0.03, 0.97, −0.47)", "valence_spin_splitting_meV": 7, "conduction_spin_splitting_meV": 9, "conduction_spin_splitting_coefficient_α_eV_Å": 0.19}, "structure": {"cell": {"a": 10.018, "b": 19.071, "c": 8.599, "beta": 119.2}, "sites": [["N", "4a", 0, 0.0243, 0], ["N", "4a", 0.0518, 0.1429, 0.0565], ["N", "4a", 0.234, 0.0605, 0.2338], ["H", "4a", 0.0313, 0.284, 0.5786], ["H", "4a", 0.0194, 0.2346, 0.1641], ["H", "4a", 0.0362, 0.0832, 0.5687], ["H", "4a", 0.0405, 0.4315, 0.4068], ["H", "4a", 0.0507, 0.4901, 0.5762], ["H", "4a", 0.1627, 0.4111, 0.6409], ["H", "4a", 0.1595, 0.1759, 0.322], ["H", "4a", 0.1718, 0.0436, 0.5189], ["H", "4a", 0.2011, 0.2285, 0.1802], ["H", "4a", 0.2448, 0.0106, 0.2802], ["H", "4a", 0.2808, 0.4592, 0.2764], ["H", "4a", 0.2872, 0.486, 0.9474], ["H", "4a", 0.3103, 0.4217, 0.4781], ["H", "4a", 0.3275, 0.2257, 0.9669], ["H", "4a", 0.3397, 0.3234, 0.341], ["H", "4a", 0.4175, 0.1893, 0.8481], ["H", "4a", 0.4558, 0.3747, 0.2825], ["H", "4a", 0.4845, 0.4379, 0.8452], ["H", "4a", 0.5069, 0.2866, 0.3522], ["Pt", "4a", 0.4339, 0.1105, 0.3128], ["C", "4a", 0.0518, 0.045, 0.4839], ["C", "4a", 0.0571, 0.4357, 0.5417], ["C", "4a", 0.0987, 0.0757, 0.0982], ["C", "4a", 0.1122, 0.1983, 0.189], ["C", "4a", 0.3357, 0.4671, 0.4206], ["C", "4a", 0.4227, 0.1945, 0.9773], ["C", "4a", 0.4574, 0.3345, 0.3729], ["O", "4a", 0.259, 0.0791, 0.9007], ["S", "4a", 0.4024, 0.1086, 0.0441], ["Cl", "4a", 0.1774, 0.3408, 0.9216], ["Cl", "4a", 0.4616, 0.1147, 0.5999]], "relaxed_in": "r²SCAN+rVV10", "starting_structure": "a measured one from the Crystallography Open Database"}, "ground_state": {"method": "r²SCAN+rVV10", "program": "dft", "energy_above_hull_meV_per_atom": 209, "magnetic_order": "none"}, "notes_on_the_results": {"notes": ["Without the coupling, neither edge is a threefold level that lies clear of the other bands, so no split-off energy is given.", "Spins at the valence edge: the band's two branches lie 7.3 meV apart. The edge lies 0.177 Å⁻¹ from the zone-boundary point k = (0.5, 0.5, −0.5), where time reversal makes them meet, and 10 meV higher than the band there. That is more than the splitting, so the edge has been moved by something else, and no linear coefficient describes it. Close to that point the band's branches part by 2αk, with α of 0.06 eV Å roughly along [3 1 0], under 0.05 roughly along [1 0 3], and next to nothing at right angles to both, which doesn't count as the edge's.", "Spins at the conduction edge: the band's two branches lie 8.6 meV apart. The edge lies 0.038 Å⁻¹ from the zone-boundary point k = (0, 1, 0.5), where time reversal makes them meet, and 2.6 meV lower than the band there. Near that point they part by 2αk, with a linear coefficient α of 0.19 eV Å roughly along [0 0 1] and next to nothing across it. The edge's offset is partly in a direction with less splitting, and parts the levels only as 0.023 Å⁻¹ would at the largest α. The spins keep mostly to one axis, along [0 1 0]. Their component along it makes up 100% of their squared length, with each direction of k weighted by its splitting squared. But the spin–orbit field that splits the branches keeps less to one axis than the spins do, since they follow it more fully along some axes than along others. The field's share, which is the largest α² over the sum of α² along α's three principal axes, is 96%, and counts as the overall share. Rashba's pattern makes up 50% of the spins' squared length, with the same weights."]}, "run_times": {"this_property": ["r²SCAN single point, 2 runs (68 atoms): 15 s (16 k-points) and 47 s (63 k-points) on 16 vCPUs (Intel Xeon).", "r²SCAN single point with band energies, 3 runs (68 atoms, 16 k-points): from 39 s (bands at 17 k-points) to 70 s (bands at 58 k-points) on 16 vCPUs (Intel Xeon), summing to 2.7 min.", "r²SCAN+SOC single point with band energies (68 atoms, 16 k-points, with a search for the band edges over many further k-points): 4.4 min on 16 vCPUs (Intel Xeon).", "Together these used 2.2 vCPU-hours."]}}